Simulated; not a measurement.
{"formula": "(C12H10O4N2)Cl2", "space_group": "C2", "property": "band gap under pressure", "method": {"name": "r²SCAN+rVV10, from cells of slightly less and more volume with the shape and atoms relaxed, at 0 K", "program": "dft", "known_error": "In our tests of r²SCAN on nine mostly stiff crystals without moments, the gap's dE/d ln V was on average 1.0 eV from the measured one and its dE/dP 7 meV per GPa, though a soft crystal's error per GPa can be many times that."}, "notes": ["Its molecules, chains or layers are only weakly bound to one another, so the modulus, and any slope per GPa, is rough.", "The remaining notes are on the crystal's structure and ground state.", "In a crystal of molecules, the gap in r²SCAN+rVV10 was typically 35 to 45% narrower than by G₀W₀ in our tests."], "values": {"gap_slope_with_pressure_meV_per_GPa": -109, "gap_slope_with_log_volume_eV": 1.68, "least_direct_gap_slope_with_log_volume_eV": 1.57, "hydrostatic_bulk_modulus_GPa": 15.3}, "structure": {"cell": {"a": 12.759, "b": 5.944, "c": 8.494, "beta": 99.13}, "sites": [["C", "4c", 0.0213, 0, 0.3049], ["C", "4c", 0.033, 0.1483, 0.4351], ["C", "4c", 0.057, 0.8134, 0.7096], ["C", "4c", 0.0808, 0.0361, 0.1849], ["C", "4c", 0.1036, 0.3276, 0.4369], ["C", "4c", 0.1572, 0.3612, 0.3101], ["H", "4c", 0.0786, 0.9258, 0.0833], ["H", "4c", 0.1075, 0.5594, 0.8406], ["H", "4c", 0.1155, 0.4454, 0.535], ["H", "4c", 0.1807, 0.243, 0.0882], ["H", "4c", 0.2093, 0.5027, 0.3001], ["O", "4c", 0.0549, 0.6871, 0.8372], ["O", "4c", 0.1162, 0.784, 0.6124], ["N", "4c", 0.1444, 0.2154, 0.1889], ["Cl", "4c", 0.1961, 0.2836, 0.8558]], "relaxed_in": "r²SCAN+rVV10", "starting_structure": "a measured one from the Crystallography Open Database"}, "ground_state": {"method": "r²SCAN+rVV10", "program": "dft", "energy_above_hull_meV_per_atom": 206, "band_gap_eV": 2.82, "magnetic_order": "none"}, "notes_on_the_results": {"notes": ["With 2% less and more volume (steps of 0.02 in ln V), and the shape and atoms relaxed, the pressure changes by +0.33 and −0.29 GPa, which is a bulk modulus of 15.3 GPa. Each 1% of volume changes a by 0.34%, b by 0.15% and c by 0.33%, and the angles too.", "The r²SCAN+rVV10 gap changes by −36 meV when squeezed and by +31 meV when stretched, so dE/d ln V is 1.68 eV and dE/dP is −109.2 meV per GPa.", "The least direct gap changes by −33 meV when squeezed and by +29 meV when stretched, so its dE/d ln V is 1.57 eV and its dE/dP is −102.0 meV per GPa."]}, "run_times": {"this_property": ["r²SCAN+rVV10 relaxation in a fixed cell, 9 runs (30 atoms, 162 k-points): from 24 s (1 step) to 50 s (8 steps) on 16 vCPUs, summing to 5.6 min.", "r²SCAN+rVV10 single point with band energies, 3 runs (30 atoms, 30 k-points): from 9 s (bands at 52 k-points) to 9 s (bands at 44 k-points) on 16 vCPUs (AMD EPYC), summing to 27 s.", "Together these used 97 vCPU-minutes."]}}